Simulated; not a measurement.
{"formula": "Y4AlSe3", "space_group": "Cmmm", "property": "orbital make-up of the electronic states", "method": {"name": "r²SCAN+rVV10, with Löwdin's projections of the states", "program": "our DFT code", "known_error": "In our tests on 61 crystals, our DFT code and VASP agreed within 0.05 eV on a centre and 1 point on a share nine times in ten, but another choice of orbitals often changes a share by 10 to 60% of itself, and typically moves a centre by 0.1 eV, or by 0.3 for an early metal's d and 0.7 for a metal's p."}, "notes": ["Our DFT code projects the states on free atoms' orbitals, made orthogonal by Löwdin's method, and our own script averages over energy, so counts and shares are approximate.", "A shell's centre is the mean energy of the middle 80% of its filled states, over all its element's atoms, and its marks are the means around their 10% and 90% points. Its count includes its share of the bonds, so a formally empty shell has one too.", "Energies are from the Fermi level, and states are counted down to −17 eV. A shell may have gaps between its marks, so its centre is a mean and needn't be a level. Weight in a distant band can pull a mark far out, and the centre too.", "Densities of states are of both spins, and are converged to about 5%, except beside narrow peaks and in dips. Those at the Fermi level are averaged over about 0.1 eV, so beside a steep edge they take in its tail.", "The rest of the states lies in shells that aren't named, such as most elements' outer s, or in no orbital, as between the atoms. Most metals' empty p shells aren't projected on, so their neighbours' counts and shares take in part of that weight.", "The d shell of Y is wide enough to take in part of the neighbours' states, so its weight in the filled states and at the Fermi level can be too high.", "These states are calculated without spin–orbit coupling, which would split Se 4p."], "caution": "The crystal's structure or ground state is in some doubt; see the notes after the results.", "structure": {"cell": {"a": 8.434, "b": 11.699, "c": 3.996}, "sites": [["Y", "4g", 0.2506, 0, 0], ["Y", "4j", 0, 0.2547, 0.5], ["Al", "2c", 0.5, 0, 0.5], ["Se", "2d", 0, 0, 0.5], ["Se", "4e", 0.25, 0.25, 0]], "relaxed_in": "r²SCAN+rVV10", "starting_structure": "a calculated one from the Alexandria database"}, "values": {"filled_shells": {"Y 4d": {"electrons_per_atom": 2.1, "centre_eV": -3.11, "lower_mark_eV": null, "upper_mark_eV": -0.5}, "Al 3p": {"electrons_per_atom": 2.4, "centre_eV": -1.32, "lower_mark_eV": -3.7, "upper_mark_eV": -0.6}, "Se 4p": {"electrons_per_atom": 4.6, "centre_eV": -4.84, "lower_mark_eV": -6.0, "upper_mark_eV": -4.0}}, "states_at_the_fermi_level_per_eV_per_atom": 0.37, "mean_states_per_eV_per_atom_in_ranges_from_the_fermi_level": {"−1.5 to 0 eV": 0.48, "−0.3 to 0 eV": 0.28, "0 to 0.3 eV": 0.43, "0 to 1.5 eV": 0.53}, "shares_at_the_fermi_level_percent": {"Y 4d": 75, "Al 3p": 11, "Se 4p": 7, "the rest": 6}, "states_at_the_fermi_level_per_eV_per_atom_of_its_element": {"Y 4d": 0.56, "Al 3p": 0.34, "Se 4p": 0.068}}, "ground_state": {"method": "r²SCAN+rVV10", "program": "our DFT code", "energy_above_hull_meV_per_atom": 40, "magnetic_order": "none"}, "notes_on_the_results": {"notes": ["Part of Y 4d lies far down, among the s bands, which pull its lower mark down to −8.8 eV, so that isn't given as a value.", "Within 1.5 eV of the Fermi level the density of states, per eV and atom and averaged over about 0.1 eV, is highest (0.83) at the upper end of that range. Within 1.5 eV of the Fermi level it is lowest (0.22) at −0.35 eV.", "The remaining notes are on the crystal's structure and ground state.", "Another structure of this formula, one from OQMD in space group Pm-3m, lies 22 meV per atom below the crystal."]}, "run_times": {"this_property": ["Our DFT code, r²SCAN+rVV10 single point with density of states (8 atoms, 225 k-points, 1,700-point k-mesh for the density of states): 18 s on 16 vCPUs (AMD EPYC)."]}}